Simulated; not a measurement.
{"material": "amorphous SiO₂/largely crystalline HfO₂ with an oxide layer of 75% B and 25% Zr", "family": "dipole layers between amorphous silica and largely crystalline hafnia", "design": {"dopant": "B", "codopant": "Zr", "share": 25}, "added_cations_1e14_per_cm2": {"B": 5.44, "Zr": 1.81}, "method": "Learned potentials made this structure. NEP89 quenched the two films, and PET-MAD relaxed them, and then, with every mass set to 25 u, melted the middle of the stack at 5000 K, held it at 3200 K for 4.5 ps, cooled it to 1400 K in 9 ps and then to 100 K, and relaxed it. r²SCAN at 500 eV (PAW, Γ point, dipole correction) then relaxed it for up to 12 steps, towards 0.12 eV/Å. Atoms tagged 0 stayed where the potentials put them, and those tagged 2 moved as one body. The undoped stacks' and crystalline oxides' values were calculated beforehand in the DFT code, with the same PAW files. A threshold shift is the vacuum step of a blank, which is the same stack with a layer of HfO₂, less this stack's.", "check_against_measurements": "This method missed its check: for six elements, differences between mean shifts were 0.32 V off, where 0.25 was allowed and predicting no change gives 0.44. That supports a large change's direction, and not its size. The other quantities are unchecked. No measured shift was compared for B. No measured shift was compared for Zr.", "limits": "There is no silicon channel, gate metal or fixed charge, and the layer was put at the interface by hand. The potentials have no explicit long-range electrostatics. PET-MAD's energies favour large dipoles more than r²SCAN's do, so it probably exaggerates differences between layers. The slab's free faces can set its gap. The melt's height is fixed by an assumed volume for each oxide, which the added thickness mostly repeats.", "note": "This is one small glass. Its step scatters from glass to glass by 0.6 to 1.2 V, depending on the layer, so only the mean of many is a prediction. A state's shares are as the DFT code divides it among the atoms, and another division would give other shares.", "zero_of_the_shifts": "The blank only adds HfO₂ to HfO₂, which should shift nothing, yet its vacuum step lies 0.26 ± 0.05 V from that of the stack with no layer, for an unknown cause. So the zero of these shifts is unsure by about that much, and those from the blank were mostly more negative than the measured ones. This layer's mean shift is negative from the blank and positive from the stack with no layer, so the calculation doesn't show which way it moves a threshold.", "threshold_shift_of_all_cells_V": {"mean": -0.006, "standard_error": 0.083, "cells": 126, "mean_from_the_stack_with_no_layer": 0.252}, "r2SCAN": {"vacuum_step_hafnia_less_silica_eV": -1.373, "slab_gap_eV": 4.17, "highest_filled_state_shares": {"O": 0.95, "Si": 0.0, "Hf": 0.04, "B": 0.01, "Zr": 0.0}, "lowest_empty_state_shares": {"O": 0.42, "Si": 0.0, "Hf": 0.57, "B": 0.0, "Zr": 0.01}, "threshold_shift_V": -0.244, "largest_force_left_eV_per_angstrom": 0.1, "dopants": {"B": {"effective_coordination_number": 2.96, "oxygen_bond_angstrom": 1.371, "share_of_its_oxygens_on_Si": 0.27, "share_of_its_oxygens_on_Hf": 0.47}, "Zr": {"effective_coordination_number": 4.42, "oxygen_bond_angstrom": 2.035, "share_of_its_oxygens_on_Si": 0.5, "share_of_its_oxygens_on_Hf": 0.4}}, "Si_O_Si_bridges": 43, "oxygens_on_one_Si": 10, "O_O_bonds": 0}, "structure_from_the_learned_potentials": {"cell_angstrom": [10.5, 10.5, 29.0], "elements": "O O O O Si O Si O O O O O Si O O Si Si Si O Si Si O O O Si O Si O O Si O O O Si O O O O O Si Si O O Si O O O O O Si Si O O O O O O Si Si O Si O O O Si Si O O Si O O Si O O Hf Hf O O O O O O O O O Hf Hf O Hf O Hf Hf Hf Hf O O Hf O Hf O O O O O O O O Hf Hf O Hf Hf Hf O O O Hf O O O O O O Hf O Hf O O O O O O Hf Hf O O O Hf O O O O Hf Hf O O O O O O B O O O O Zr B B B B O Zr O B O", "tags": "101100001101111010111001000011101101111100010001011101000000111001010010112112121122211212111222212212111212222211222221211211111212212111122212111111111111111111111", "positions_angstrom": [[7.312, 4.766, 9.754], [8.443, 6.073, 7.931], [6.407, 1.546, 12.873], [4.528, 8.529, 9.821], [9.724, 2.888, 8.412], [2.887, 0.908, 8.117], [4.263, 3.494, 7.084], [10.034, 6.24, 5.921], [0.891, 9.092, 10.196], [3.029, 9.274, 11.827], [4.219, 4.968, 6.418], [9.267, 6.231, 10.679], [3.414, 1.824, 9.4], [1.823, 3.764, 12.872], [0.299, 3.326, 14.906], [7.697, 0.242, 5.942], [1.757, 2.339, 12.043], [8.454, 5.959, 6.298], [5.657, 9.818, 12.022], [1.854, 3.964, 14.506], [7.03, 0.098, 12.572], [3.634, 6.554, 8.279], [2.22, 6.694, 6.115], [0.205, 1.824, 11.893], [1.938, 1.7, 7.03], [7.77, 4.581, 5.707], [6.352, 8.117, 6.201], [4.83, 7.526, 6.057], [9.198, 5.566, 13.421], [5.171, 9.875, 10.436], [8.382, 3.014, 11.906], [3.028, 2.708, 6.328], [8.911, 8.833, 9.14], [8.779, 5.394, 9.363], [8.655, 2.882, 7.225], [9.271, 1.909, 9.636], [4.946, 5.943, 10.411], [6.973, 7.382, 15.652], [3.008, 3.139, 15.246], [9.215, 1.769, 11.248], [7.491, 9.409, 8.585], [9.236, 10.458, 5.498], [0.541, 7.594, 8.016], [1.827, 8.331, 11.306], [6.641, 9.567, 5.469], [3.904, 3.24, 8.677], [10.012, 4.357, 9.047], [6.634, 9.982, 9.784], [6.643, 8.289, 7.784], [3.921, 7.021, 9.787], [6.91, 3.035, 12.635], [2.374, 2.352, 10.536], [7.672, 0.173, 7.576], [0.876, 7.999, 12.581], [0.144, 10.117, 7.783], [0.609, 8.67, 5.614], [5.844, 3.1, 6.913], [0.024, 8.908, 8.864], [0.727, 7.261, 6.415], [7.322, 1.73, 5.39], [8.604, 6.444, 12.172], [2.612, 1.329, 12.959], [2.525, 7.032, 10.624], [1.306, 0.767, 5.858], [0.179, 10.134, 6.153], [6.244, 5.166, 10.923], [0.671, 2.4, 7.831], [1.71, 5.468, 15.131], [3.73, 6.478, 6.682], [7.495, 7.1, 5.655], [4.442, 0.797, 10.137], [7.357, 3.101, 6.296], [7.466, 3.284, 18.453], [1.994, 1.942, 19.047], [7.386, 7.177, 23.182], [0.888, 3.723, 19.368], [10.212, 8.995, 19.947], [8.534, 1.927, 23.61], [4.588, 3.384, 17.79], [8.86, 3.678, 21.797], [9.933, 9.074, 14.169], [2.347, 9.167, 19.232], [3.284, 5.423, 23.608], [0.886, 3.674, 21.604], [0.847, 8.926, 23.563], [5.414, 0.226, 19.078], [0.898, 0.213, 19.546], [8.535, 8.925, 23.61], [5.734, 3.775, 19.311], [6.135, 3.679, 21.598], [2.798, 9.08, 17.163], [2.982, 2.426, 17.147], [2.904, 7.163, 19.739], [7.386, 3.677, 23.184], [3.29, 8.93, 23.607], [6.094, 8.928, 23.551], [4.726, 8.929, 22.077], [7.213, 0.588, 18.552], [9.978, 8.927, 22.088], [3.289, 1.927, 23.606], [1.732, 5.767, 19.289], [3.606, 3.677, 21.789], [8.176, 7.353, 18.842], [10.129, 6.322, 17.481], [1.905, 4.106, 17.559], [3.61, 7.178, 21.797], [5.119, 0.19, 14.614], [4.725, 1.929, 22.077], [7.389, 0.176, 23.183], [0.845, 1.928, 23.565], [9.977, 1.928, 22.089], [2.139, 3.676, 23.187], [8.847, 1.727, 18.118], [7.697, 9.746, 13.782], [8.858, 7.18, 21.792], [6.089, 5.428, 23.554], [2.139, 7.177, 23.188], [6.136, 7.176, 21.596], [0.888, 7.18, 21.603], [4.568, 5.754, 19.915], [3.609, 0.18, 21.79], [9.936, 5.128, 20.027], [1.739, 9.399, 14.317], [2.144, 0.177, 23.189], [1.127, 1.586, 16.358], [9.725, 8.427, 18.013], [5.013, 1.941, 19.976], [10.047, 1.879, 19.926], [6.113, 9.485, 16.456], [0.842, 5.431, 23.555], [5.052, 8.769, 19.789], [8.532, 5.43, 23.607], [4.723, 5.427, 22.079], [6.317, 7.044, 19.443], [6.093, 1.93, 23.551], [10.116, 0.07, 18.011], [7.112, 5.286, 19.878], [8.664, 5.15, 18.543], [1.032, 8.279, 16.914], [8.862, 0.177, 21.798], [0.888, 0.176, 21.608], [6.137, 0.176, 21.597], [1.557, 6.054, 17.052], [9.973, 5.43, 22.083], [7.872, 5.279, 16.364], [5.83, 3.805, 11.71], [3.964, 8.946, 15.517], [7.029, 6.073, 12.005], [8.395, 8.98, 16.672], [9.218, 2.137, 16.054], [8.767, 8.914, 13.496], [9.917, 3.579, 18.014], [7.175, 3.69, 14.084], [8.619, 8.014, 12.493], [8.365, 0.427, 11.638], [3.416, 10.178, 13.552], [7.189, 8.641, 16.234], [6.912, 6.308, 16.499], [5.113, 9.726, 15.534], [0.695, 8.805, 13.7], [3.268, 7.203, 17.712], [8.817, 4.276, 14.871], [6.077, 6.262, 17.564], [0.095, 2.223, 15.831], [3.889, 0.378, 17.634]]}, "structure_after_r2SCAN": {"cell_angstrom": [10.5, 10.5, 29.0], "elements": "O O O O Si O Si O O O O O Si O O Si Si Si O Si Si O O O Si O Si O O Si O O O Si O O O O O Si Si O O Si O O O O O Si Si O O O O O O Si Si O Si O O O Si Si O O Si O O Si O O Hf Hf O O O O O O O O O Hf Hf O Hf O Hf Hf Hf Hf O O Hf O Hf O O O O O O O O Hf Hf O Hf Hf Hf O O O Hf O O O O O O Hf O Hf O O O O O O Hf Hf O O O Hf O O O O Hf Hf O O O O O O B O O O O Zr B B B B O Zr O B O", "tags": "101100001101111010111001000011101101111100010001011101000000111001010010112112121122211212111222212212111212222211222221211211111212212111122212111111111111111111111", "positions_angstrom": [[7.316, 4.819, 9.776], [8.443, 6.073, 7.931], [6.347, 1.587, 12.699], [4.487, 8.573, 9.739], [9.724, 2.888, 8.412], [2.887, 0.908, 8.117], [4.263, 3.494, 7.084], [10.034, 6.24, 5.921], [0.888, 9.125, 10.187], [3.058, 9.432, 11.718], [4.219, 4.968, 6.418], [9.289, 6.261, 10.676], [3.409, 1.83, 9.376], [1.715, 3.871, 12.614], [0.239, 3.38, 14.674], [7.697, 0.242, 5.942], [1.703, 2.379, 11.94], [8.454, 5.959, 6.298], [5.588, 9.848, 12.006], [1.709, 4.13, 14.234], [6.999, 0.14, 12.483], [3.634, 6.554, 8.279], [2.22, 6.694, 6.115], [0.181, 1.784, 11.858], [1.938, 1.7, 7.03], [7.77, 4.581, 5.707], [6.352, 8.117, 6.201], [4.83, 7.526, 6.057], [9.171, 5.549, 13.39], [5.127, 9.892, 10.402], [8.366, 3.032, 11.85], [3.028, 2.708, 6.328], [8.91, 8.836, 9.144], [8.792, 5.411, 9.37], [8.655, 2.882, 7.225], [9.26, 1.9, 9.608], [4.952, 6.021, 10.418], [6.776, 7.639, 15.352], [2.896, 3.362, 14.974], [9.195, 1.78, 11.215], [7.491, 9.409, 8.585], [9.236, 10.458, 5.498], [0.541, 7.594, 8.016], [1.863, 8.434, 11.295], [6.641, 9.567, 5.469], [3.904, 3.24, 8.677], [10.012, 4.357, 9.047], [6.619, 9.956, 9.795], [6.643, 8.289, 7.784], [3.905, 7.056, 9.775], [6.91, 3.075, 12.6], [2.306, 2.329, 10.441], [7.672, 0.173, 7.576], [0.978, 8.198, 12.631], [0.144, 10.117, 7.783], [0.609, 8.67, 5.614], [5.844, 3.1, 6.913], [0.024, 8.908, 8.864], [0.727, 7.261, 6.415], [7.322, 1.73, 5.39], [8.627, 6.484, 12.173], [2.622, 1.454, 12.889], [2.536, 7.101, 10.659], [1.306, 0.767, 5.858], [0.179, 10.134, 6.153], [6.256, 5.259, 10.934], [0.671, 2.4, 7.831], [1.494, 5.645, 14.777], [3.73, 6.478, 6.682], [7.495, 7.1, 5.655], [4.467, 0.846, 10.114], [7.357, 3.101, 6.296], [7.222, 3.513, 18.116], [1.74, 2.209, 18.717], [7.079, 7.434, 22.767], [0.586, 3.978, 18.929], [9.934, 9.236, 19.566], [8.227, 2.185, 23.194], [4.39, 3.659, 17.408], [8.553, 3.936, 21.382], [9.968, 9.459, 14.0], [2.029, 9.482, 18.689], [2.977, 5.681, 23.192], [0.579, 3.932, 21.189], [0.54, 9.184, 23.147], [5.162, 0.44, 18.676], [0.662, 0.468, 19.147], [8.228, 9.183, 23.195], [5.496, 4.014, 18.945], [5.828, 3.937, 21.182], [2.405, 9.427, 16.562], [2.809, 2.657, 16.849], [2.674, 7.483, 19.248], [7.079, 3.935, 22.768], [2.983, 9.188, 23.191], [5.786, 9.186, 23.136], [4.419, 9.187, 21.661], [6.981, 0.836, 18.247], [9.67, 9.185, 21.672], [2.982, 2.185, 23.19], [1.488, 6.065, 18.852], [3.298, 3.935, 21.374], [7.866, 7.602, 18.395], [9.856, 6.513, 17.099], [1.631, 4.313, 17.186], [3.303, 7.435, 21.382], [5.177, 0.41, 14.59], [4.418, 2.187, 21.661], [7.082, 0.434, 22.768], [0.538, 2.186, 23.149], [9.67, 2.186, 21.674], [1.832, 3.933, 22.771], [8.592, 1.926, 17.757], [7.644, 9.775, 13.677], [8.551, 7.438, 21.376], [5.782, 5.686, 23.139], [1.832, 7.435, 22.772], [5.829, 7.433, 21.18], [0.581, 7.438, 21.188], [4.279, 6.03, 19.491], [3.302, 0.438, 21.374], [9.674, 5.36, 19.609], [1.787, 9.655, 14.338], [1.837, 0.434, 22.773], [1.08, 1.553, 16.013], [9.49, 8.636, 17.655], [4.732, 2.163, 19.556], [9.762, 2.181, 19.49], [5.925, 9.584, 16.484], [0.534, 5.689, 23.14], [4.703, 9.0, 19.4], [8.224, 5.688, 23.191], [4.416, 5.684, 21.663], [6.009, 7.3, 19.028], [5.786, 2.188, 23.135], [9.876, 0.296, 17.652], [6.822, 5.562, 19.495], [8.366, 5.404, 18.162], [0.696, 8.448, 16.483], [8.555, 0.435, 21.382], [0.581, 0.434, 21.192], [5.83, 0.434, 21.182], [1.3, 6.305, 16.674], [9.666, 5.688, 21.667], [7.573, 5.518, 16.073], [5.835, 3.921, 11.742], [3.939, 9.114, 15.248], [7.036, 6.213, 11.979], [8.25, 9.255, 16.272], [9.156, 2.134, 15.716], [8.803, 9.057, 13.421], [9.607, 3.858, 17.476], [7.173, 3.641, 14.08], [8.758, 8.032, 12.547], [8.352, 0.434, 11.581], [3.552, 10.355, 13.42], [7.025, 8.843, 16.007], [6.62, 6.542, 16.162], [5.038, 9.921, 15.478], [0.735, 9.088, 13.66], [2.94, 7.543, 17.229], [8.761, 4.333, 14.905], [5.719, 6.507, 17.171], [0.038, 2.217, 15.508], [3.673, 0.628, 17.201]]}, "run_times": ["melt and quench of 2 cells with the learned potential PET-MAD, 64 runs (165 atoms): 2,003 to 8,393 s each on 4 vCPUs (AMD EPYC, Intel Xeon).", "r²SCAN relaxation, 128 runs (165 atoms): 113 to 844 s each on 16 vCPUs (AMD EPYC, Intel Xeon).", "HSE06 single point, 4 runs (165 atoms): 447 to 680 s each on 16 vCPUs (AMD EPYC, Intel Xeon)."]}